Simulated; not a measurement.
{"formula": "Mg3RuRh2Ga3", "space_group": "P-62m", "property": "electric field gradients and quadrupole couplings", "method": {"name": "r²SCAN", "program": "dft", "known_error": "In our tests on 74 crystals, 83 quadrupole couplings of various elements lay typically 10% from the measured ones, and within 25% four times in five, though small ones can be far off."}, "notes": ["The gradients are for atoms at rest. Vzz is the tensor's principal value of largest size. A coupling is the size of eQVzz/h, for the isotope's tabulated quadrupole moment Q (Stone, IAEA, INDC(NDS)-0833, 2021)."], "caution": "Some of these results are doubtful; see the notes after them.", "values": {"sites": {"Mg": {"Vzz_1e21_V_per_m2": -0.87, "asymmetry": 0.32, "isotope": "25Mg", "quadrupole_coupling_size_MHz": 4.2, "highest_NQR_line_MHz": 1.24}, "Ru": {"Vzz_1e21_V_per_m2": -5.35, "asymmetry": 0.0, "isotope": "101Ru", "quadrupole_coupling_size_MHz": 59.5, "highest_NQR_line_MHz": 17.9}, "Rh": {"Vzz_1e21_V_per_m2": -1.85, "asymmetry": 0.0}, "Ga": {"Vzz_1e21_V_per_m2": -7.7, "asymmetry": 0.73, "Vzz_axis": "at right angles to c", "isotope": "69Ga", "quadrupole_coupling_size_MHz": 31.9, "highest_NQR_line_MHz": 17.3}}}, "structure": {"cell": {"a": 7.224, "c": 3.084}, "sites": [["Mg", "3f", 0.3845, 0, 0], ["Ru", "1a", 0, 0, 0], ["Rh", "2d", "1/3", "2/3", 0.5], ["Ga", "3g", 0.7164, 0, 0.5]], "relaxed_in": "r²SCAN", "starting_structure": "a calculated one from the Alexandria database"}, "ground_state": {"method": "r²SCAN", "program": "dft", "energy_above_hull_meV_per_atom": 72, "magnetic_order": "none"}, "notes_on_the_results": {"notes": ["By Löwdin's projections, Ga's p orbital along the axis of Vzz holds 0.91 electrons, and the two across it 0.80 each on average. These counts move charge from anions to cations, so they compare only between sites with like neighbours, and to about 0.03 electron. In our tests an imbalance of under 0.2 electron followed the gradient poorly.", "At Mg, Ru and Rh, a coarser mesh of k-points may change the gradient by up to a quarter, or by 0.04 × 10²¹ V/m² where it is small."]}, "run_times": {"this_property": ["r²SCAN single point with electric field gradients (9 atoms, 3,744 k-points): 20 s on 16 vCPUs (AMD EPYC).", "r²SCAN single point with electric field gradients (9 atoms, 1,701 k-points): 37 s on 4 vCPUs (AMD EPYC).", "r²SCAN single point (9 atoms, 784 k-points): 30 s on 4 vCPUs (AMD EPYC).", "Together these used 9.8 vCPU-minutes."]}}